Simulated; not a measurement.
{"material": "amorphous SiO₂/largely crystalline HfO₂ with an oxide layer of 50% Hg and 50% Yb", "family": "dipole layers between amorphous silica and largely crystalline hafnia", "design": {"dopant": "Yb", "codopant": "Hg", "share": 50}, "added_cations_1e14_per_cm2": {"Hg": 3.63, "Yb": 3.63}, "method": "Learned potentials made this structure. NEP89 quenched the two films, and PET-MAD relaxed them, and then, with every mass set to 25 u, melted the middle of the stack at 5000 K, held it at 3200 K for 4.5 ps, cooled it to 1400 K in 9 ps and then to 100 K, and relaxed it. r²SCAN in VASP at 420 eV (PAW, Γ point, dipole correction) then relaxed it for up to 12 steps, towards 0.12 eV/Å. Atoms tagged 0 stayed where the potentials put them, and those tagged 2 moved as one body. A threshold shift is the vacuum step of a blank, which is the same stack with a layer of HfO₂, less this stack's. The learned potential is poor for open 4f shells, so it melted Lu in place of Yb, and only the DFT relaxation tells the two apart. There Yb is trivalent, with its 4f electrons held in the core, so their levels are left out of the gap. Our DFT code has no PAW file of Eu, Gd or Yb with 4f in the core, so VASP calculated these cells. The undoped ones are our DFT code's.", "check_against_measurements": "This method missed its check: for six elements, differences between mean shifts were 0.32 V off, where 0.25 was allowed and predicting no change gives 0.44. That supports a large change's direction, and not its size. The other quantities are unchecked. No measured shift was compared for Hg. No measured shift was compared for Yb.", "limits": "There is no silicon channel, gate metal or fixed charge, and the layer was put at the interface by hand. The potentials have no explicit long-range electrostatics. PET-MAD's energies favour large dipoles more than r²SCAN's do, so it probably exaggerates differences between layers. The slab's free faces can set its gap. The melt's height is fixed by an assumed volume for each oxide, which the added thickness mostly repeats.", "note": "This is one small glass. Its step scatters from glass to glass by 0.6 to 1.2 V, depending on the layer, so only the mean of many is a prediction. A state's shares are of its weight inside VASP's PAW spheres, and another division would give other shares.", "zero_of_the_shifts": "The blank only adds HfO₂ to HfO₂, which should shift nothing, yet its vacuum step lies 0.26 ± 0.05 V from that of the stack with no layer, for an unknown cause. So the zero of these shifts is unsure by about that much, and those from the blank were mostly more negative than the measured ones.", "r2SCAN": {"vacuum_step_hafnia_less_silica_eV": -1.677, "slab_gap_eV": 1.473, "highest_filled_state_shares": {"O": 0.84, "Si": 0.0, "Hf": 0.02, "Yb": 0.05, "Hg": 0.08}, "lowest_empty_state_shares": {"O": 0.47, "Si": 0.01, "Hf": 0.05, "Yb": 0.04, "Hg": 0.43}, "threshold_shift_V": 0.943, "largest_force_left_eV_per_angstrom": 1.056, "dopants": {"Hg": {"effective_coordination_number": 2.96, "oxygen_bond_angstrom": 2.208, "share_of_its_oxygens_on_Si": 0.46, "share_of_its_oxygens_on_Hf": 0.46}, "Yb": {"effective_coordination_number": 5.12, "oxygen_bond_angstrom": 2.172, "share_of_its_oxygens_on_Si": 0.83, "share_of_its_oxygens_on_Hf": 0.22}}, "Si_O_Si_bridges": 40, "oxygens_on_one_Si": 16, "O_O_bonds": 0}, "structure_from_the_learned_potentials": {"cell_angstrom": [10.5, 10.5, 29.0], "elements": "O O Si O O O O O O O Si O O O Si Si O O Si Si O O Si Si O O Si O Si Si O Si Si Si Si Si O Si Si O Si O Si O O O O O Si O O O O O O Si O O O O O O O Si O O Si O O O O O O Hf Hf Hf O O O Hf O O O O O Hf O O O Hf Hf Hf O O O Hf O O O O O Hf O O O O O O O Hf O O O O Hf O Hf O O Hf Hf O O O Hf O O O O O Hf O Hf Hf Hf Hf O Hf O O O Hf O Hf O Yb Yb O O O Hg Yb Hg O O O Hg Yb O O O Hg", "tags": "101000101101001011110110100000111000111111111010111100001000001000010111221122212111221111121222212112122121221211111212211122222221111211122221111111111111111111", "positions_angstrom": [[8.465, 8.785, 10.129], [10.096, 2.97, 6.181], [1.338, 9.619, 11.368], [10.276, 7.886, 8.305], [8.275, 9.634, 7.661], [0.673, 5.413, 7.423], [0.204, 3.877, 11.031], [6.567, 9.819, 5.516], [1.265, 6.334, 9.858], [2.551, 8.704, 11.753], [7.968, 6.648, 6.53], [9.892, 5.078, 14.212], [10.433, 0.871, 7.726], [6.603, 4.826, 8.522], [8.459, 5.216, 14.863], [10.237, 1.318, 6.171], [6.05, 4.23, 11.336], [9.771, 2.059, 13.19], [8.576, 1.689, 12.166], [2.402, 5.567, 10.777], [8.426, 7.992, 5.674], [3.375, 2.092, 11.328], [6.378, 3.695, 12.858], [3.906, 7.888, 8.08], [3.81, 6.36, 10.781], [9.047, 0.356, 5.547], [1.273, 0.52, 8.557], [5.052, 3.951, 6.701], [8.095, 9.594, 6.048], [8.754, 8.41, 8.613], [7.257, 4.897, 13.634], [4.918, 7.496, 10.684], [3.108, 2.675, 9.823], [2.573, 0.771, 6.017], [4.541, 2.48, 7.152], [5.128, 10.182, 6.182], [5.339, 8.343, 11.97], [1.953, 9.462, 16.171], [8.853, 9.097, 11.672], [8.238, 8.096, 12.742], [6.788, 5.131, 10.138], [5.93, 8.691, 14.605], [2.8, 1.416, 12.706], [2.802, 4.234, 9.908], [2.037, 5.352, 12.308], [2.347, 10.496, 7.453], [7.221, 2.319, 12.8], [4.578, 6.407, 7.932], [9.4, 3.7, 10.182], [8.705, 2.296, 10.663], [6.329, 6.649, 10.462], [8.358, 4.938, 10.45], [7.896, 7.128, 8.099], [5.435, 1.147, 6.863], [3.135, 2.264, 6.356], [9.962, 4.317, 7.144], [8.38, 0.098, 12.06], [4.354, 2.448, 8.758], [2.32, 7.533, 7.842], [6.473, 6.124, 6.173], [8.878, 5.3, 6.42], [1.109, 0.936, 5.336], [4.409, 8.474, 9.496], [0.96, 6.769, 8.317], [9.624, 3.639, 8.59], [4.681, 8.892, 7.067], [5.628, 5.337, 7.324], [1.83, 1.901, 9.19], [3.78, 10.468, 5.258], [1.453, 0.505, 12.275], [5.106, 3.322, 13.8], [1.137, 9.984, 9.775], [5.679, 5.767, 21.732], [6.934, 2.265, 23.313], [5.854, 2.354, 19.499], [8.408, 4.03, 18.098], [8.402, 5.769, 21.918], [5.68, 2.266, 21.731], [5.642, 0.516, 23.688], [5.874, 5.696, 19.645], [5.64, 7.522, 23.688], [4.423, 7.418, 20.052], [6.943, 0.436, 19.393], [9.354, 9.275, 18.121], [0.387, 4.018, 23.68], [9.518, 7.517, 22.206], [10.444, 8.979, 11.837], [9.636, 7.5, 20.073], [6.888, 8.861, 17.754], [3.098, 7.456, 18.478], [0.316, 2.076, 19.539], [6.936, 9.264, 23.313], [6.959, 7.568, 19.945], [3.154, 2.268, 21.928], [5.682, 9.262, 21.73], [9.517, 4.017, 22.205], [0.388, 0.517, 23.68], [4.436, 6.636, 13.817], [8.404, 9.266, 21.92], [7.127, 2.427, 17.833], [6.184, 0.301, 16.388], [4.266, 7.52, 22.218], [9.714, 0.45, 20.164], [8.084, 7.515, 23.736], [2.829, 4.017, 23.74], [2.172, 5.681, 18.485], [5.641, 4.02, 23.688], [1.634, 0.339, 19.554], [8.081, 4.017, 23.732], [1.679, 9.266, 23.313], [4.631, 4.106, 20.057], [0.387, 7.517, 23.68], [1.957, 2.622, 18.551], [9.691, 5.881, 18.089], [8.308, 7.459, 18.453], [4.209, 9.479, 18.197], [3.176, 0.903, 18.365], [0.43, 5.761, 21.724], [9.049, 0.306, 15.705], [1.68, 5.765, 23.312], [6.936, 5.767, 23.313], [2.106, 0.555, 16.556], [1.612, 7.686, 19.921], [4.476, 0.603, 20.113], [9.517, 0.518, 22.207], [3.152, 9.27, 21.927], [2.828, 0.518, 23.742], [3.153, 5.769, 21.926], [0.427, 2.265, 21.726], [8.083, 0.516, 23.735], [4.268, 0.518, 22.219], [10.034, 4.004, 19.937], [7.988, 0.564, 17.518], [0.355, 9.279, 19.519], [5.775, 9.327, 19.605], [4.268, 4.02, 22.216], [4.549, 2.237, 18.004], [5.309, 8.752, 16.431], [7.154, 4.012, 19.804], [0.429, 9.262, 21.725], [8.4, 2.266, 21.919], [1.681, 2.267, 23.312], [2.826, 7.517, 23.741], [0.529, 5.901, 19.579], [1.987, 2.393, 13.762], [0.409, 0.939, 14.608], [0.663, 3.998, 13.009], [7.14, 5.78, 18.07], [3.843, 0.458, 13.449], [4.698, 6.994, 17.334], [8.759, 8.821, 15.002], [6.493, 7.069, 13.386], [3.574, 5.21, 14.961], [1.6, 8.674, 17.574], [3.382, 8.888, 15.641], [9.558, 2.099, 17.983], [2.672, 3.865, 16.926], [3.818, 8.758, 13.416], [7.981, 6.764, 15.219], [8.279, 4.211, 16.102], [0.921, 9.399, 14.932], [5.572, 1.715, 15.056]]}, "structure_after_r2SCAN": {"cell_angstrom": [10.5, 10.5, 29.0], "elements": "O O Si O O O O O O O Si O O O Si Si O O Si Si O O Si Si O O Si O Si Si O Si Si Si Si Si O Si Si O Si O Si O O O O O Si O O O O O O Si O O O O O O O Si O O Si O O O O O O Hf Hf Hf O O O Hf O O O O O Hf O O O Hf Hf Hf O O O Hf O O O O O Hf O O O O O O O Hf O O O O Hf O Hf O O Hf Hf O O O Hf O O O O O Hf O Hf Hf Hf Hf O Hf O O O Hf O Hf O Yb Yb O O O Hg Yb Hg O O O Hg Yb O O O Hg", "tags": "101000101101001011110110100000111000111111111010111100001000001000010111221122212111221111121222212112122121221211111212211122222221111211122221111111111111111111", "positions_angstrom": [[8.444, 8.806, 10.123], [10.096, 2.97, 6.181], [1.273, 9.701, 11.377], [10.276, 7.886, 8.305], [8.275, 9.634, 7.661], [0.673, 5.413, 7.423], [0.162, 3.914, 11.0], [6.567, 9.819, 5.516], [1.253, 6.341, 9.871], [2.486, 8.77, 11.727], [7.968, 6.648, 6.53], [9.731, 5.26, 14.089], [10.433, 0.871, 7.726], [6.603, 4.826, 8.522], [8.296, 5.276, 14.76], [10.237, 1.318, 6.171], [5.966, 4.194, 11.248], [9.69, 2.151, 13.164], [8.502, 1.711, 12.142], [2.378, 5.546, 10.754], [8.426, 7.992, 5.674], [3.376, 2.129, 11.326], [6.298, 3.689, 12.765], [3.906, 7.888, 8.08], [3.768, 6.364, 10.871], [9.047, 0.356, 5.547], [1.273, 0.52, 8.557], [5.052, 3.951, 6.701], [8.095, 9.594, 6.048], [8.754, 8.41, 8.613], [7.105, 4.936, 13.525], [4.874, 7.48, 10.665], [3.108, 2.677, 9.802], [2.573, 0.771, 6.017], [4.541, 2.48, 7.152], [5.128, 10.182, 6.182], [5.227, 8.312, 11.978], [1.749, 9.442, 15.96], [8.814, 9.124, 11.656], [8.168, 8.087, 12.682], [6.761, 5.13, 10.12], [5.819, 8.86, 14.435], [2.738, 1.52, 12.692], [2.809, 4.243, 9.884], [2.026, 5.285, 12.309], [2.347, 10.496, 7.453], [7.137, 2.321, 12.774], [4.578, 6.407, 7.932], [9.359, 3.696, 10.156], [8.656, 2.3, 10.645], [6.291, 6.639, 10.496], [8.32, 4.93, 10.468], [7.896, 7.128, 8.099], [5.435, 1.147, 6.863], [3.135, 2.264, 6.356], [9.962, 4.317, 7.144], [8.325, 0.116, 12.076], [4.354, 2.448, 8.758], [2.32, 7.533, 7.842], [6.473, 6.124, 6.173], [8.878, 5.3, 6.42], [1.109, 0.936, 5.336], [4.388, 8.473, 9.5], [0.96, 6.769, 8.317], [9.624, 3.639, 8.59], [4.681, 8.892, 7.067], [5.628, 5.337, 7.324], [1.829, 1.898, 9.201], [3.78, 10.468, 5.258], [1.394, 0.614, 12.272], [4.993, 3.292, 13.66], [1.09, 10.006, 9.784], [5.392, 5.814, 21.384], [6.647, 2.312, 22.965], [5.666, 2.403, 19.208], [8.21, 4.042, 17.904], [8.115, 5.816, 21.571], [5.393, 2.313, 21.383], [5.355, 0.564, 23.34], [5.604, 5.827, 19.286], [5.353, 7.569, 23.34], [4.175, 7.533, 19.791], [6.709, 0.464, 19.135], [9.08, 9.288, 17.836], [0.1, 4.065, 23.332], [9.231, 7.565, 21.858], [10.396, 9.048, 11.872], [9.429, 7.504, 19.733], [6.617, 8.761, 17.526], [2.863, 7.607, 18.255], [0.104, 2.088, 19.253], [6.649, 9.311, 22.965], [6.742, 7.573, 19.667], [2.867, 2.315, 21.58], [5.395, 9.31, 21.382], [9.229, 4.065, 21.857], [0.101, 0.564, 23.333], [4.438, 6.808, 14.286], [8.117, 9.314, 21.572], [6.926, 2.452, 17.596], [6.038, 0.216, 16.281], [3.979, 7.567, 21.87], [9.465, 0.479, 19.802], [7.796, 7.563, 23.388], [2.541, 4.065, 23.392], [1.956, 5.762, 18.038], [5.353, 4.067, 23.34], [1.401, 0.314, 19.217], [7.794, 4.065, 23.384], [1.392, 9.314, 22.965], [4.338, 4.175, 19.661], [0.099, 7.564, 23.333], [1.758, 2.604, 18.347], [9.506, 5.912, 17.769], [8.09, 7.445, 18.152], [4.007, 9.432, 17.89], [2.919, 0.956, 18.107], [0.143, 5.809, 21.376], [8.934, 0.378, 15.546], [1.393, 5.812, 22.964], [6.648, 5.815, 22.965], [1.933, 0.547, 16.283], [1.395, 7.653, 19.618], [4.219, 0.696, 19.72], [9.23, 0.566, 21.859], [2.865, 9.317, 21.58], [2.54, 0.565, 23.395], [2.865, 5.816, 21.578], [0.14, 2.313, 21.378], [7.796, 0.563, 23.387], [3.981, 0.566, 21.871], [9.79, 4.042, 19.58], [7.839, 0.61, 17.315], [0.083, 9.303, 19.223], [5.574, 9.337, 19.31], [3.981, 4.067, 21.868], [4.307, 2.375, 17.579], [5.134, 8.521, 16.222], [6.867, 4.05, 19.533], [0.142, 9.31, 21.378], [8.113, 2.314, 21.571], [1.394, 2.314, 22.964], [2.539, 7.565, 23.393], [0.289, 5.92, 19.258], [1.982, 2.589, 13.735], [0.288, 0.956, 14.559], [0.466, 4.05, 12.967], [6.979, 5.776, 17.808], [3.726, 0.542, 13.488], [4.538, 6.788, 17.375], [8.632, 8.876, 14.863], [6.404, 7.116, 13.325], [3.531, 4.873, 14.213], [1.306, 8.724, 17.355], [3.175, 8.781, 15.539], [9.365, 2.141, 17.69], [3.261, 4.234, 17.392], [3.731, 8.894, 13.343], [7.778, 6.804, 15.151], [8.143, 4.209, 15.92], [0.746, 9.392, 14.712], [5.445, 1.648, 14.959]]}, "run_times": ["melt and quench of 2 cells with the learned potential PET-MAD, 64 runs (162 atoms): 2,066 to 5,110 s each on 4 vCPUs (AMD EPYC, Intel Xeon).", "r²SCAN relaxation in VASP, 114 runs (162 atoms): 1,235 to 19,064 s each on 16 vCPUs (AMD EPYC, Intel Xeon).", "HSE06 single point in VASP, 3 runs (162 atoms): 1,603 to 1,974 s each on 16 vCPUs (AMD EPYC)."]}